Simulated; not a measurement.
{"formula": "MgMn5O9F", "space_group": "P1", "property": "electric field gradients and quadrupole couplings", "method": {"name": "r²SCAN+U (U = 1.7 eV on Mn)", "program": "dft", "known_error": "In our tests on 74 crystals, none a known magnet or with a U, 83 quadrupole couplings lay typically 10% from the measured ones, but small ones can be far off, and in four salts with nearly degenerate d orbitals Fe's Mössbauer splittings were mostly 1.6 to 3 times too large."}, "notes": ["The gradients are for atoms at rest. Vzz is the tensor's principal value of largest size. A coupling is the size of eQVzz/h, for the isotope's tabulated quadrupole moment Q (Stone, IAEA, INDC(NDS)-0833, 2021). A site's number counts its element's sites in the structure's order.", "The gradients are those of the magnetic state, whose order, uneven filling of the orbitals or slight distortion can give a site a gradient or an asymmetry that the structure's symmetry forbids. Where it makes a site's atoms differ, the largest is given. An NQR line leaves out the hyperfine field of that order, which would split it.", "The remaining notes are on the crystal's structure and ground state.", "In our tests on oxides, the gap in r²SCAN with a U missed measured ones by 0.5 eV on average, and was about as often too wide as too narrow.", "r²SCAN+U can choose the wrong magnetic order, or give one to a crystal that really has none."], "caution": "Some of these results are doubtful; see the notes after them.", "values": {"sites": {"Mg": {"Vzz_1e21_V_per_m2": -1.2, "asymmetry": 0.51, "isotope": "25Mg", "quadrupole_coupling_size_MHz": 5.79, "highest_NQR_line_MHz": 1.66}, "Mn1": {"Vzz_1e21_V_per_m2": 2.57, "asymmetry": 0.25, "Vzz_axis": "at 55° to its shortest bond (to O)", "isotope": "55Mn", "quadrupole_coupling_size_MHz": 20.5, "highest_NQR_line_MHz": 6.08}, "Mn2": {"Vzz_1e21_V_per_m2": -2.83, "asymmetry": 0.98, "isotope": "55Mn", "quadrupole_coupling_size_MHz": 22.6, "highest_NQR_line_MHz": 6.0}, "Mn3": {"Vzz_1e21_V_per_m2": 1.71, "asymmetry": 0.91, "Vzz_axis": "at 56° to its shortest bond (to O)", "isotope": "55Mn", "quadrupole_coupling_size_MHz": 13.7, "highest_NQR_line_MHz": 3.67}, "Mn4": {"Vzz_1e21_V_per_m2": 2.06, "asymmetry": 0.46, "Vzz_axis": "at 77° to its shortest bond (to O)", "isotope": "55Mn", "quadrupole_coupling_size_MHz": 16.4, "highest_NQR_line_MHz": 4.75}, "Mn5": {"Vzz_1e21_V_per_m2": 2.19, "asymmetry": 0.81, "Vzz_axis": "at 72° to its shortest bond (to O)", "isotope": "55Mn", "quadrupole_coupling_size_MHz": 17.5, "highest_NQR_line_MHz": 4.78}, "O1": {"Vzz_1e21_V_per_m2": 2.71, "asymmetry": 0.66, "isotope": "17O", "quadrupole_coupling_size_MHz": 1.68, "highest_NQR_line_MHz": 0.469}, "O2": {"Vzz_1e21_V_per_m2": -4.57, "asymmetry": 0.19, "isotope": "17O", "quadrupole_coupling_size_MHz": 2.83, "highest_NQR_line_MHz": 0.842}, "O3": {"Vzz_1e21_V_per_m2": -5.41, "asymmetry": 0.94, "isotope": "17O", "quadrupole_coupling_size_MHz": 3.35, "highest_NQR_line_MHz": 0.895}, "O4": {"Vzz_1e21_V_per_m2": -5.56, "asymmetry": 0.68, "isotope": "17O", "quadrupole_coupling_size_MHz": 3.44, "highest_NQR_line_MHz": 0.96}, "O5": {"Vzz_1e21_V_per_m2": 4.18, "asymmetry": 0.91, "isotope": "17O", "quadrupole_coupling_size_MHz": 2.59, "highest_NQR_line_MHz": 0.694}, "O6": {"Vzz_1e21_V_per_m2": -5.45, "asymmetry": 0.79, "isotope": "17O", "quadrupole_coupling_size_MHz": 3.37, "highest_NQR_line_MHz": 0.923}, "O7": {"Vzz_1e21_V_per_m2": -2.53, "asymmetry": 0.81, "isotope": "17O", "quadrupole_coupling_size_MHz": 1.57, "highest_NQR_line_MHz": 0.428}, "O8": {"Vzz_1e21_V_per_m2": 4.42, "asymmetry": 0.82, "isotope": "17O", "quadrupole_coupling_size_MHz": 2.74, "highest_NQR_line_MHz": 0.745}, "O9": {"Vzz_1e21_V_per_m2": -5.48, "asymmetry": 0.91, "isotope": "17O", "quadrupole_coupling_size_MHz": 3.39, "highest_NQR_line_MHz": 0.91}, "F": {"Vzz_1e21_V_per_m2": 5.19, "asymmetry": 0.53}}}, "structure": {"cell": {"a": 5.01, "b": 5.201, "c": 7.954, "alpha": 70.98, "beta": 72.58, "gamma": 78.13}, "sites": [["Mg", "1a", 0, 0, 0], ["Mn", "1a", 0.1023, 0.4732, 0.2875], ["Mn", "1a", 0.2964, 0.4986, 0.8895], ["Mn", "1a", 0.4772, 0.4773, 0.4896], ["Mn", "1a", 0.6982, 0.5196, 0.0855], ["Mn", "1a", 0.8804, 0.5049, 0.6965], ["O", "1a", 0.049, 0.292, 0.1165], ["O", "1a", 0.1191, 0.6512, 0.4601], ["O", "1a", 0.203, 0.2822, 0.772], ["O", "1a", 0.3573, 0.7149, 0.0274], ["O", "1a", 0.4708, 0.3119, 0.3075], ["O", "1a", 0.5185, 0.665, 0.6554], ["O", "1a", 0.6574, 0.3063, 0.9358], ["O", "1a", 0.7755, 0.7098, 0.2245], ["O", "1a", 0.9513, 0.7248, 0.8732], ["F", "1a", 0.8142, 0.2429, 0.5335]], "relaxed_in": "r²SCAN+U (U = 1.7 eV on Mn)", "starting_structure": "a calculated one from the Materials Project"}, "ground_state": {"method": "r²SCAN+U", "program": "dft", "energy_above_hull_meV_per_atom": 92, "magnetic_order": "ferrimagnetic", "kind_of_order_is_decided_in_this_method": false}, "notes_on_the_results": {"notes": ["By Löwdin's projections, Mn1's d orbitals hold 5.05 electrons, and dxy + dx²−y² − (dxz + dyz)/2 − dz² is +0.18, with z along the axis of Vzz; Mn2's d orbitals hold 4.98 electrons, and dxy + dx²−y² − (dxz + dyz)/2 − dz² is −0.03, with z along the axis of Vzz; Mn5's d orbitals hold 5.04 electrons, and dxy + dx²−y² − (dxz + dyz)/2 − dz² is −0.20, with z along the axis of Vzz. These counts move charge from anions to cations, so they compare only between sites with like neighbours, and to about 0.03 electron. A positive imbalance makes Vzz more positive, but uneven p orbitals, which aren't counted, often outweigh it.", "Where the asymmetry is near 1, Vzz's sign and axis say little.", "The remaining notes are on the crystal's structure and ground state.", "Learned potentials relaxed some other structures of this formula and put them higher, and DFT didn't calculate them, so one may still be lower.", "The magnetic order is undecided, since the lowest states are too close to rank with confidence.", "The gap depends on the order: in r²SCAN+U and on the same k-points, another state, with opposed spins and no net moment, has a gap that is 0.09 eV wider.", "The electrons with a U may settle in several states, and this is the lowest that a search found in this cell."]}, "run_times": {"this_property": ["r²SCAN+U single point with electric field gradients (16 atoms, 270 k-points, spin-polarised): 85 s on 16 vCPUs (AMD EPYC).", "r²SCAN+U single point (16 atoms, 270 k-points, spin-polarised): 1.8 min on 16 vCPUs (AMD EPYC).", "Together these used 51 vCPU-minutes."]}}